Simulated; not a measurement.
{"formula": "AgSi2BO6", "space_group": "C2/c", "property": "lattice thermal conductivity", "of": {"temperature_K": 300}, "method": {"name": "the phonons' Boltzmann equation with three-phonon, four-phonon and isotope scattering, and wave-like tunnelling between branches, on forces from r²SCAN", "program": "The DFT code, phono3py 4.13 and FourPhonon 1.3, with our own scripts for the force constants", "known_error": "In our test of r²SCAN near 300 K on 44 crystals that are bonded in three dimensions, it lay typically 13% above single crystals' measured values and 50% above polycrystals', and one in ten was off by a factor of 2."}, "notes": ["The crystal is taken as perfectly ordered, and any mixing of its elements on one kind of site, as in a solid solution, would usually lower the conductivity, and greatly if their masses differ widely.", "The conductivity is a mean over directions, for the perfect lattice as it is at 0 K, whether or not that survives to this temperature.", "The force constants were fitted to the forces in 70 randomly displaced supercells, with Born charges found by perturbation theory with r²SCAN.", "The strongest bonds set the cubic forces' share, which says little of a loosely held atom.", "The carriers' medians are weighted by the heat that each mode carries, and that of the free path needn't be the product of the other two. These medians follow whichever modes still carry the heat, so more scattering can raise them.", "The carriers' speed along a direction is only its part that way, and the figures that name no direction are of the mean.", "Branches are counted from the lowest at each wavevector.", "The phonons' mesh has 350 wavevectors, and a listed mode's share of the heat is that of all its equivalent wavevectors together. The modes nearest Γ also stand for the longer waves that the mesh misses, so their shares, and those of the lowest frequencies, depend on the mesh. The four-phonon rates are sampled at random, so the lifetime and share of a mode that is scattered mostly that way can be far off.", "Tunnelling between branches is in the conductivity, and is left out of the shares of the heat and of the medians.", "An element's sites are numbered in the order in which the structure lists them.", "Wavevectors q are in the reciprocal axes of the conventional cell. After ≡ comes the shortest equivalent one.", "The remaining notes are on the crystal's structure and ground state.", "r²SCAN puts Cu's and Ag's filled d levels too high, so such a compound's gap is typically 0.8 to 1.5 eV too narrow, and can close."], "values": {"conductivity_W_per_m_K": 4.1, "conductivity_by_axis_W_per_m_K": {"a": 3.8, "b": 2.4, "c": 6.0}, "principal_conductivities_W_per_m_K": [2.4, 3.7, 6.2], "isotopically_pure_conductivity_W_per_m_K": 4.1, "conductivity_in_100_nm_grains_W_per_m_K": 3.8, "conductivity_by_axis_within_one_100_nm_grain_W_per_m_K": {"a": 3.6, "b": 2.2, "c": 5.7}, "frequency_below_which_heat_is_carried_in_100_nm_grains_cm-1": {"50%": 196, "90%": 447}, "percent_of_heat_by_the_lowest_three_branches_in_100_nm_grains": 9, "lattice_thermal_diffusivity_mm2_per_s": 1.9, "isochoric_heat_capacity_MJ_per_m3_K": 2.15, "heat_carriers": {"median_free_path_nm": 3.7, "median_speed_km_per_s": 3.3, "median_lifetime_ps": 1.1, "percent_of_heat_capacity_that_carries_half_the_heat": 7.6}, "heat_carriers_along_the_best_direction": {"median_speed_km_per_s": 3.7, "median_lifetime_ps": 1.2, "percent_of_heat_capacity_that_carries_half_the_heat": 3.1}, "heat_carriers_along_the_worst_direction": {"median_speed_km_per_s": 1.9, "median_lifetime_ps": 1.0, "percent_of_heat_capacity_that_carries_half_the_heat": 3.8}, "frequency_below_which_heat_is_carried_cm-1": {"50%": 191, "90%": 430}, "percent_of_heat_by_frequency_cm-1": {"0 to 100": 18, "100 to 200": 36, "200 to 300": 25, "300 to 400": 8, "400 to 500": 6, "500 to 600": 2, "over 600": 5}, "percent_of_heat_by_branch": {"1": 6, "2": 4, "3": 2, "4": 0, "5": 1, "6": 2, "7 to 60": 84}, "modes_that_carry_the_most_heat": [{"branch": 1, "at": "q = (1/5, 0, 0)", "equivalent_wavevectors": 2, "frequency_cm-1": 25, "speed_km_per_s": 3.7, "lifetime_ps": 31, "percent_of_heat": 2.3}, {"branch": 2, "at": "q = (0, 1/5, 0)", "equivalent_wavevectors": 2, "frequency_cm-1": 30, "speed_km_per_s": 3.8, "lifetime_ps": 27, "percent_of_heat": 1.6}, {"branch": 3, "at": "q = (0, 1/5, 0)", "equivalent_wavevectors": 2, "frequency_cm-1": 37, "speed_km_per_s": 5.2, "lifetime_ps": 8.2, "percent_of_heat": 0.9}, {"branch": 2, "at": "q = (1/5, 0, 0)", "equivalent_wavevectors": 2, "frequency_cm-1": 34, "speed_km_per_s": 3.5, "lifetime_ps": 14, "percent_of_heat": 0.9}, {"branch": 1, "at": "q = (1/5, 1/5, 0)", "equivalent_wavevectors": 4, "frequency_cm-1": 31, "speed_km_per_s": 2.5, "lifetime_ps": 11, "percent_of_heat": 0.6}, {"branch": 11, "at": "q = (1/5, 2/5, −1/7)", "equivalent_wavevectors": 4, "frequency_cm-1": 139, "speed_km_per_s": 7.2, "lifetime_ps": 1.8, "percent_of_heat": 0.6}, {"branch": 1, "at": "q = (0, 1/5, 0)", "equivalent_wavevectors": 2, "frequency_cm-1": 20, "speed_km_per_s": 2.8, "lifetime_ps": 17, "percent_of_heat": 0.6}, {"branch": 11, "at": "q = (1/5, 1/5, −1/7)", "equivalent_wavevectors": 4, "frequency_cm-1": 139, "speed_km_per_s": 7.2, "lifetime_ps": 1.6, "percent_of_heat": 0.5}], "heat_capacity_weighted_anharmonic_linewidth_percent_of_frequency": 3.1, "cubic_forces_at_classical_thermal_displacements_percent_of_harmonic": 13, "four_phonon_percent_of_heat_carrying_phonons_scattering": 16, "tunnelling_percent_of_conductivity": 16}, "structure": {"cell": {"a": 9.721, "b": 10.216, "c": 5.421, "beta": 119.3}, "sites": [["Ag", "4e", 0, 0.1242, 0.25], ["Si", "8f", 0.204, 0.4157, 0.1004], ["B", "4e", 0, 0.7824, 0.25], ["O", "8f", 0.0841, 0.2939, 0.0065], ["O", "8f", 0.1122, 0.1304, 0.7161], ["O", "8f", 0.1766, 0.4944, 0.8195]], "relaxed_in": "r²SCAN", "starting_structure": "a calculated one from the Alexandria database"}, "ground_state": {"method": "r²SCAN", "program": "dft", "energy_above_hull_meV_per_atom": 37, "magnetic_order": "none"}, "notes_on_the_results": {"notes": ["The direction of the lowest principal value lies along b.", "The conductivity would be 20% higher without four-phonon scattering, and 1% lower in the relaxation-time approximation.", "Our own correction for the longest sound waves, which phono3py's mesh samples poorly, gives 3% of the conductivity.", "The grains' walls are taken to scatter every phonon. The conductivity in grains includes 0.64 W/(m K) of tunnelling, which was calculated again with the walls' scattering added to the modes' widths. The values by axis within one grain include tunnelling.", "Tunnelling isn't calculated again for the mean values without four-phonon scattering and with one isotope of each element, but is held at 0.64 W/(m K).", "By the fitted force constants, the lowest optical mode at Γ is 48 cm⁻¹, moving the atoms mostly along a, with 98% of its kinetic energy on Ag; and the lowest mode of the waves that double the cell, at the zone-boundary point q = (1, 0, 0) ≡ (0, 1, 0), is 30 cm⁻¹, with 61% of its kinetic energy on O (33% on O3 and 16% on O1) and 29% on Ag. Under 40 cm⁻¹ the fit can be off by tens of cm⁻¹, and can hide a weak instability. A mode can be low because its atoms are heavy, so these shares needn't show which atom is held most loosely.", "A separate calculation of its harmonic spectrum, by frozen waves, found no imaginary mode at its own wavevectors."]}, "run_times": {"this_property": ["Drawing of randomly displaced supercells: 2 s on 4 vCPUs (Intel Xeon).", "r²SCAN single point, 68 runs: from 7 s (60 atoms, 2×2×2 k-mesh) to 20 s (100 atoms, 6 k-points) on 16 vCPUs (AMD EPYC), summing to 13 min.", "r²SCAN single point, 6 runs (60 atoms): from 7 s to 16 s (both of those: 6 k-points) on 4 vCPUs (AMD EPYC), summing to 80 s.", "r²SCAN DFPT permittivity and Born charges with their ground state (20 atoms, 45 k-points, further k-points of its own for the field's response): 20 s on 16 vCPUs (AMD EPYC).", "phono3py and FourPhonon, phonon Boltzmann transport with three-phonon scattering and randomly sampled four-phonon processes, after a fit of force constants to given forces (20 atoms, 350 three-phonon q-points): 9.8 min on 16 vCPUs (AMD EPYC).", "Together these used 6.4 vCPU-hours."]}}